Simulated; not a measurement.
{"formula": "Cu2Al6O5(BO3)4", "space_group": "Cm", "property": "effective masses", "method": {"name": "r²SCAN without spin–orbit coupling or phonons, as the bare bands' conductivity masses, averaged over each edge's carriers at 300 K", "program": "The DFT code and BoltzTraP2 26.3.1", "known_error": "We have no test on magnets or on bands as narrow as its electrons' and holes', whose masses depend strongly on the functional, and whose real carriers often hop as small polarons."}, "notes": ["A carrier's mass is the harmonic mean over directions.", "The distance to the next band is the least at one k-point, among the states within 0.1 eV of the edge.", "The masses are averaged over magnetic domains.", "The moments are held in their order, which a real crystal may have lost at 300 K. Another order, even of nearly the same energy, can halve or double a heavy mass.", "Values are capped at 50 mₑ. A heavier mass is only rough, and the interpolation's noise can make it far too light.", "The remaining notes are on the crystal's structure and ground state.", "r²SCAN can choose the wrong magnetic order, or give one to a crystal that really has none."], "caution": "Some of these results are doubtful; see the notes after them.", "structure": {"cell": {"a": 14.781, "b": 5.673, "c": 10.575, "beta": 134.33}, "sites": [["Cu", "2a", 0, 0, 0], ["Cu", "2a", 0.1571, 0, 0.9463], ["Al", "2a", 0.2129, 0, 0.3724], ["Al", "2a", 0.3706, 0, 0.319], ["Al", "4b", 0.4324, 0.251, 0.154], ["Al", "4b", 0.4403, 0.2484, 0.6641], ["B", "2a", 0.4194, 0, 0.8993], ["B", "2a", 0.6816, 0, 0.891], ["B", "2a", 0.6877, 0, 0.4194], ["B", "2a", 0.945, 0, 0.4176], ["O", "2a", 0.0433, 0, 0.2304], ["O", "2a", 0.2053, 0, 0.1961], ["O", "2a", 0.3346, 0, 0.1083], ["O", "2a", 0.3974, 0, 0.5162], ["O", "2a", 0.4261, 0, 0.775], ["O", "2a", 0.5592, 0, 0.2873], ["O", "2a", 0.8113, 0, 0.0342], ["O", "2a", 0.9412, 0, 0.5422], ["O", "2a", 0.9737, 0, 0.8003], ["O", "4b", 0.1148, 0.2952, 0.819], ["O", "4b", 0.2535, 0.2875, 0.4846], ["O", "4b", 0.417, 0.2046, 0.9647], ["O", "4b", 0.4442, 0.2883, 0.3512]], "relaxed_in": "r²SCAN", "starting_structure": "a calculated one from the Materials Project"}, "values": {"electron_mass_mₑ": "over 50", "electron_masses_by_direction_mₑ": {"at 5° from c": "over 50", "along b": "over 50", "at 5° from the normal to the bc plane": "over 50"}, "electron_density_of_states_mass_mₑ": 18, "effective_density_of_conduction_states_at_300_K_per_cm3": 1.9e+21, "distance_to_the_next_conduction_band_of_its_spin_eV": 0.17, "hole_mass_mₑ": "over 50", "hole_masses_by_direction_mₑ": {"along b": 35, "at 3° from the normal to the ab plane": "over 50", "at 3° from a": "over 50"}, "hole_density_of_states_mass_mₑ": 18, "effective_density_of_valence_states_at_300_K_per_cm3": 2e+21, "distance_to_the_next_valence_band_of_its_spin_eV": 0.06}, "ground_state": {"method": "r²SCAN", "program": "dft", "energy_above_hull_meV_per_atom": 15, "magnetic_order": "antiferromagnetic"}, "notes_on_the_results": {"notes": ["Electrons: 76 mₑ at 5° from c, 420 along b and 890 at 5° from the normal to the bc plane, with a harmonic mean of 180. Their density-of-states mass, with all bands and valleys, is 17.9 mₑ. At the edge's own wavevector, the next band of its spin lies 0.19 eV higher. Among the states within 0.1 eV of the edge, that vertical distance falls to about 0.17 eV.", "Holes: 34.6 mₑ along b, 300 at 3° from the normal to the ab plane and 590 at 3° from a, with a harmonic mean of 88. Their density-of-states mass, with all bands and valleys, is 18.4 mₑ. At the edge's own wavevector, the next band of its spin lies 0.07 eV lower. Among the states within 0.1 eV of the edge, that vertical distance falls to about 0.06 eV.", "The gap of these bands, 1.50 eV, is well under HSE06's, 4.13, but HSE06 can overstate the gaps of such compounds, so either may be the nearer.", "The magnetic cell is twice as large as the crystal's primitive cell. That folds the bands, so the next band can be the same one, brought from another wavevector.", "The remaining notes are on the crystal's structure and ground state.", "Without a U, the gap in r²SCAN of a compound with moments on an open d shell can be several times too narrow."]}, "run_times": {"this_property": ["r²SCAN single point with band energies, 6 runs (58 atoms, 72 k-points, spin-polarised): from 2.9 min (bands at 43 k-points) to 6.9 min (bands at 160 k-points) on 16 vCPUs (AMD EPYC), summing to 29 min.", "BoltzTraP2, band interpolation and Boltzmann transport (58 atoms, 14 bands, 71 irreducible k-points): 4 s on 4 vCPUs (Intel Xeon).", "Together these used 7.7 vCPU-hours."]}}